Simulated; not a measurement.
{"material": "Lu2Au2In", "space_group": "P4/mbm (127)", "method": "Plane-wave PAW DFT in our DFT code, on a perfect, fully ordered crystal, which may really be disordered, or stable only at another pressure or temperature. The main method, r²SCAN, relaxed it at 0 K within its space group, and searched its primitive cell for a lower electronic or magnetic state. Its Fermi surface is in r²SCAN, PBEsol, LAK (the meta-GGA of Lebeda, Aschebrock and Kümmel), HSE06 and r²SCAN with spin–orbit coupling, all from that structure and any moments, with no further search. Spin–orbit coupling is left out unless it's named. The interpolated bands were cut into sheets at a row of energies, for a thermal mean at 295 K, and Chambers's formula was summed over the electrons' semiclassical orbits on them, without magnetic breakdown. Except in any section on phonons, the scattering isn't calculated. Every state is assumed to have either the same mean free path λ or the same relaxation time, whose size then cancels from the weak-field Hall coefficient. In r²SCAN, PBEsol, LAK and r²SCAN with spin–orbit coupling the sheets are the program's coarser ones, since the run with the usual ones failed. The Hall tensors for assumed scattering in r²SCAN, PBEsol, LAK and r²SCAN with spin–orbit coupling, at 295 K, and any bands' parts of them, come instead from further runs, in which our own code summed the weak-field limit of Chambers's formula over the sheets' triangles, with no orbits. Those sheets were cut at the usual accuracy.", "definitions": "The Hall tensor R is that of E = (R B) × J, and is negative for electrons. Its mean is a third of its trace. The Hall density is 1/|eR|, from that mean, and counts the carriers only for a single round pocket. ρλ is the resistivity times an equal path, and its mean is that of the mean conductivity. The Hall mobility is the size of the mean R over the mean resistivity, so in an anisotropic metal it mixes directions. It's left out where the anisotropy is extreme, or puts it above the mobility for every choice of axes. The ballistic conductance is per area of the named plane. x lies along a, y in the plane of a and b, and z at right angles to both.", "tests": "Our tests, as shares of a Hall tensor's largest component (or of 0.5e-10 m³/C, if that is more), for assumed scattering: in the main method, finer meshes and sheets moved about 4,000 metals' tensors at 0 K by a median 0.3%, about one in 100 by over 10%, and the worst by 56%. Our own sum over the triangles stands in for the orbits where the usual sheets failed, where ρλ differs over tenfold between directions, or where the tensors at 0 and 295 K lie very far apart. In PBEsol, VASP with BoltzTraP2 repeated 131 cells of up to 8 atoms within a median 2.5% for equal paths and 5% for equal times, though a tenth were over about 20% off, and the worst 73%. The finer settings moved the mean transverse magnetoresistance at 100 T nm by a median 0.3% of itself and up to 20%, where it's over 0.001%. HSE06's k-mesh is twice as coarse as the others', and neither it nor the phonons' meshes were tested.", "lab_check": "Our Hall coefficients missed their lab check, which was fixed beforehand for equal paths. In 15 nonmagnetic compounds at room temperature, two of them silicides and none an aluminide, the main method's differed from the measured ones by a median 59%, with one sign wrong, and 5 of 14 elements' signs were wrong too. For equal times the compounds' differed by 57%, with no sign wrong. With the phonons' own scattering they differed by 39%, with no sign wrong, in the 14 that gave a value. Most of the measurements are of films or were read off figures, and three doubtful ones were left out. Other studies of three of our worst misses, which we looked for only afterwards, differ from those used by up to tenfold and lie nearer to ours, so these figures may overstate our errors up to twofold.", "series": ["Crystals in P4/mbm with 4 Au, 2 In and 4 X in the primitive cell: Hall coefficients", "Crystals in P4/mbm with 2 In, 4 Lu and 4 X in the primitive cell: Hall coefficients"], "doubts": ["Some of these results are doubtful; see the notes after them."], "with_the_phonons'_scattering": "Its phonons weren't calculated, so its stability is unchecked too.", "Hall_coefficient_at_295_K_for_assumed_scattering_1e-10_m3_C": {"r²SCAN": {"equal_mean_free_paths": {"field along a": 2.44, "field along c": -2.57, "mean": 0.769}, "equal_relaxation_times": {"field along a": 0.959, "field along c": -1.5, "mean": 0.138}}, "PBEsol": {"equal_mean_free_paths": {"field along a": 2.52, "field along c": -1.32, "mean": 1.24}, "equal_relaxation_times": {"field along a": 1.13, "field along c": -0.652, "mean": 0.534}}, "LAK": {"equal_mean_free_paths": {"field along a": 2.95, "field along c": -3.84, "mean": 0.689}, "equal_relaxation_times": {"field along a": 1.47, "field along c": -0.656, "mean": 0.763}}, "HSE06": {"equal_mean_free_paths": {"field along a": 2.93, "field along c": -5.15, "mean": 0.235}, "equal_relaxation_times": {"field along a": 1.03, "field along c": -1.91, "mean": 0.052}}, "r²SCAN with spin–orbit coupling": {"equal_mean_free_paths": {"field along a": 2.86, "field along c": -5.96, "mean": -0.081}, "equal_relaxation_times": {"field along a": 0.448, "field along c": -2.89, "mean": -0.663}}}, "its_mean_for_equal_paths": {"sign": "The methods disagree on its sign.", "range_across_methods_1e-10_m3_C": 1.32, "as_percent_of_their_mean_size": 220.0}, "from_that_mean": {"r²SCAN": {"sign": "as of holes", "Hall_density_1e22_per_cm3": 8.12, "Hall_density_per_atom": 1.8, "Hall_mobility_for_each_nm_of_path_cm2_V_s": 0.486}, "PBEsol": {"sign": "as of holes", "Hall_density_1e22_per_cm3": 5.04, "Hall_density_per_atom": 1.11, "Hall_mobility_for_each_nm_of_path_cm2_V_s": 0.786}, "LAK": {"sign": "as of holes", "Hall_density_1e22_per_cm3": 9.06, "Hall_density_per_atom": 2.0, "Hall_mobility_for_each_nm_of_path_cm2_V_s": 0.424}}, "by_band_in_r²SCAN_for_equal_paths": {"about": "The bands near the Fermi level, upwards in energy, but for those with next to no part. Two that a screw axis sticks together on a face of the zone count as one.", "bands": [{"percent_of_the_conductivity": 32.3, "part_of_the_mean_Hall_coefficient_1e-10_m3_C": 2.74}, {"percent_of_the_conductivity": 35.8, "part_of_the_mean_Hall_coefficient_1e-10_m3_C": -0.821}, {"percent_of_the_conductivity": 29.4, "part_of_the_mean_Hall_coefficient_1e-10_m3_C": -0.339}, {"percent_of_the_conductivity": 2.5, "part_of_the_mean_Hall_coefficient_1e-10_m3_C": -0.811}]}, "magnetoresistance": {"about": "The rise of the resistivity in a field, in % and to no finer than 0.001, for equal paths. It depends only on the field times the path. A mean is over fields and currents along x, y and z. These values have no lab check.", "transverse_mean": {"r²SCAN": {"100 T nm": 3.2, "1000 T nm": 64.0}, "PBEsol": {"100 T nm": 3.3, "1000 T nm": 65.0}, "LAK": {"100 T nm": 3.2, "1000 T nm": 64.0}, "HSE06": {"100 T nm": 3.0, "1000 T nm": 61.0}, "r²SCAN with spin–orbit coupling": {"100 T nm": 2.9, "1000 T nm": 60.0}}, "longitudinal_mean": {"r²SCAN": {"100 T nm": 2.1, "1000 T nm": 28.0}, "PBEsol": {"100 T nm": 2.2, "1000 T nm": 29.0}, "LAK": {"100 T nm": 2.2, "1000 T nm": 28.0}, "HSE06": {"100 T nm": 2.2, "1000 T nm": 29.0}, "r²SCAN with spin–orbit coupling": {"100 T nm": 1.6, "1000 T nm": 23.0}}, "in_r²SCAN_at_100_T_nm": {"field along x": {"current along x": 3.1, "current along y": 5.0, "current along z": 1.3}, "field along y": {"current along x": 5.0, "current along y": 3.1, "current along z": 1.3}, "field along z": {"current along x": 3.3, "current along y": 3.3, "current along z": 0.31}}}, "Fermi_surface": {"r²SCAN": {"rho_lambda_1e-16_ohm_m2": {"along a": 26.0, "along c": 8.89, "mean": 15.8}, "mean_speed_1e5_m_s": 6.22, "ballistic_conductance_1e15_S_m2": {"(001)": 0.647, "(100)": 0.319, "(110)": 0.306, "(101)": 0.623, "(111)": 0.602}}, "PBEsol": {"rho_lambda_1e-16_ohm_m2": {"along a": 25.1, "along c": 9.04, "mean": 15.8}, "mean_speed_1e5_m_s": 5.82, "ballistic_conductance_1e15_S_m2": {"(001)": 0.64, "(100)": 0.329, "(110)": 0.315, "(101)": 0.619, "(111)": 0.599}}, "LAK": {"rho_lambda_1e-16_ohm_m2": {"along a": 27.7, "along c": 8.89, "mean": 16.2}, "mean_speed_1e5_m_s": 6.41, "ballistic_conductance_1e15_S_m2": {"(001)": 0.644, "(100)": 0.301, "(110)": 0.291, "(101)": 0.616, "(111)": 0.594}}, "HSE06": {"rho_lambda_1e-16_ohm_m2": {"along a": 28.3, "along c": 8.84, "mean": 16.3}, "mean_speed_1e5_m_s": 7.08, "ballistic_conductance_1e15_S_m2": {"(001)": 0.647, "(100)": 0.296, "(110)": 0.284, "(101)": 0.617, "(111)": 0.594}}, "r²SCAN with spin–orbit coupling": {"rho_lambda_1e-16_ohm_m2": {"along a": 31.2, "along c": 9.0, "mean": 17.1}, "mean_speed_1e5_m_s": 5.57, "ballistic_conductance_1e15_S_m2": {"(001)": 0.63, "(100)": 0.268, "(110)": 0.259, "(101)": 0.599, "(111)": 0.573}}}, "at_0_K": {"Hall_coefficient_1e-10_m3_C": {"r²SCAN": {"equal_mean_free_paths": {"field along a": 2.83, "field along c": -5.03, "mean": 0.211}, "equal_relaxation_times": {"field along a": 1.12, "field along c": -1.89, "mean": 0.114}}}, "largest_change_of_a_component_with_finer_meshes_and_sheets_in_r²SCAN": {"equal_mean_free_paths": {"1e-10_m3_C": 0.011, "percent_of_the_largest_component": 0.2}, "equal_relaxation_times": {"1e-10_m3_C": 0.055, "percent_of_the_largest_component": 2.9}}}, "copper_calculated_likewise": {"Hall_coefficient_at_295_K_1e-10_m3_C": {"with_the_phonons'_scattering": {"r²SCAN": -0.399, "PBEsol": -0.389, "RPBE": -0.477}, "equal_mean_free_paths": {"r²SCAN": -0.357, "PBEsol": -0.358, "LAK": -0.35, "HSE06": -0.375}, "equal_relaxation_times": {"r²SCAN": -0.452, "PBEsol": -0.453, "LAK": -0.444, "HSE06": -0.472}}, "transverse_magnetoresistance_at_100_T_nm_percent": {"r²SCAN": 0.027, "PBEsol": 0.027, "LAK": 0.027, "HSE06": 0.028}}, "structure_in_r²SCAN": {"conventional_cell": {"lengths_A": [7.7984, 7.7984, 3.637], "angles_deg": [90.0, 90.0, 90.0]}, "primitive_vectors_A": [[7.7984, 0.0, 0.0], [0.0, 7.7984, 0.0], [0.0, 0.0, 3.637]], "fractional_sites": [["Lu", 0.1672, 0.6672, 0.0], ["Lu", 0.8328, 0.3328, 0.0], ["Lu", 0.3328, 0.1672, 0.0], ["Lu", 0.6672, 0.8328, 0.0], ["Au", 0.3697, 0.8697, 0.5], ["Au", 0.6303, 0.1303, 0.5], ["Au", 0.1303, 0.3697, 0.5], ["Au", 0.8697, 0.6303, 0.5], ["In", 0.0, 0.0, 0.5], ["In", 0.5, 0.5, 0.5]]}, "notes_on_the_results": {"doubts": ["In HSE06 the program warned of a possible lower state, with a gap or unpaired spins, though true metals can get that warning too. None was searched for.", "In r²SCAN its bands' parts of the mean Hall coefficient for equal paths nearly cancel, so unequal scattering could change even its sign.", "In r²SCAN its ρλ differs 2.9-fold between directions, so a polycrystal's Hall coefficient can lie far from this mean.", "In PBEsol the Hall tensor's terms change sharply with energy, which our row of energies may not resolve, so at 295 K it may be 10% off or more."]}, "run_times": ["r²SCAN relaxation of the crystal, with a search for lower electronic states, in our DFT code (10 atoms): 283 s on 32 vCPUs (Intel Xeon).", "r²SCAN Fermi sheets at 295 K, with their orbits in a magnetic field, in our DFT code, in which at least one calculation stopped for want of memory: 63 s on 16 vCPUs (AMD EPYC).", "r²SCAN Fermi sheets at 295 K, with their orbits in a magnetic field, in our DFT code (10 atoms): 61 s on 16 vCPUs (Intel Xeon).", "r²SCAN Fermi sheets at 0 K, with their orbits in a magnetic field, in our DFT code, 2 runs (10 atoms): 41 to 59 s each on 16 vCPUs (AMD EPYC, Intel Xeon).", "PBEsol Fermi sheets at 295 K, with their orbits in a magnetic field, in our DFT code, in which at least one calculation stopped for want of memory: 87 s on 16 vCPUs (AMD EPYC 9755).", "PBEsol Fermi sheets at 295 K, with their orbits in a magnetic field, in our DFT code (10 atoms): 24 s on 16 vCPUs (AMD EPYC).", "LAK Fermi sheets at 295 K, with their orbits in a magnetic field, in our DFT code, in which at least one calculation stopped for want of memory: 112 s on 16 vCPUs (AMD EPYC 9755).", "LAK Fermi sheets at 295 K, with their orbits in a magnetic field, in our DFT code (10 atoms): 26 s on 16 vCPUs (AMD EPYC 9R45).", "HSE06 Fermi sheets at 295 K, with their orbits in a magnetic field, in our DFT code (10 atoms): 529 s on 16 vCPUs (Intel Xeon).", "r²SCAN with spin–orbit coupling Fermi sheets at 295 K, with their orbits in a magnetic field, in our DFT code, in which at least one calculation stopped for want of memory: 474 s on 16 vCPUs (AMD EPYC).", "r²SCAN with spin–orbit coupling Fermi sheets at 295 K, with their orbits in a magnetic field, in our DFT code (10 atoms): 91 s on 16 vCPUs (AMD EPYC).", "r²SCAN Fermi sheets at 295 K, for the sum over their triangles, in our DFT code (10 atoms): 607 s on 16 vCPUs (Intel Xeon).", "PBEsol Fermi sheets at 295 K, for the sum over their triangles, in our DFT code (10 atoms): 697 s on 16 vCPUs (Intel Xeon).", "LAK Fermi sheets at 295 K, for the sum over their triangles, in our DFT code (10 atoms): 722 s on 16 vCPUs (Intel Xeon).", "r²SCAN with spin–orbit coupling Fermi sheets at 295 K, for the sum over their triangles, in our DFT code (10 atoms): 1,250 s on 16 vCPUs (Intel Xeon)."]}